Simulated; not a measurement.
{"formula": "NaGaGe", "space_group": "P6_3/mmc", "property": "band gap under pressure", "method": {"name": "r²SCAN, from cells of slightly less and more volume with the shape and atoms relaxed, at 0 K", "program": "dft", "known_error": "In our tests of r²SCAN on nine mostly stiff crystals without moments, the gap's dE/d ln V was on average 1.0 eV from the measured one and its dE/dP 7 meV per GPa, though a soft crystal's error per GPa can be many times that."}, "caution": "Some of these results are doubtful; see the notes after them.", "values": {"gap_slope_with_pressure_meV_per_GPa": 4.1, "gap_slope_with_log_volume_eV": -0.12, "least_direct_gap_slope_with_log_volume_eV": -0.23, "hydrostatic_bulk_modulus_GPa": 27.8}, "structure": {"cell": {"a": 4.163, "c": 9.358}, "sites": [["Na", "2a", 0, 0, 0], ["Ga", "2c", "1/3", "2/3", 0.25], ["Ge", "2d", "1/3", "2/3", 0.75]], "relaxed_in": "r²SCAN", "starting_structure": "a calculated one from the Alexandria database"}, "ground_state": {"method": "r²SCAN", "program": "dft", "energy_above_hull_meV_per_atom": 6, "band_gap_eV": 0.51, "magnetic_order": "none"}, "notes_on_the_results": {"notes": ["With 2% less and more volume (steps of 0.02 in ln V), and the shape and atoms relaxed, the pressure changes by +0.57 and −0.54 GPa, which is a bulk modulus of 27.8 GPa. Each 1% of volume changes a by 0.14% and c by 0.72%.", "The r²SCAN gap changes by +3 meV when squeezed and by −1 meV when stretched, so dE/d ln V is −0.12 eV and dE/dP is 4.1 meV per GPa. The two sides differ, so that slope is rough.", "The least direct gap changes by +7 meV when squeezed and by −2 meV when stretched, so its dE/d ln V is −0.23 eV and its dE/dP is 8.3 meV per GPa. The two sides differ, so that slope is rough.", "A slope of under 1 eV in the volume is within the method's error, so even its sign is unsure.", "The remaining notes are on the crystal's structure and ground state.", "The crystal lies 6 meV per atom above another structure of this formula, one from Alexandria in space group Pnma.", "At its size, the gap in r²SCAN is typically 20 to 40% too narrow, by our tests, and can be under half the real one."]}, "run_times": {"this_property": ["r²SCAN relaxation in a fixed cell, 5 runs (6 atoms, 324 k-points, 1 step): 12 to 13 s each on 4 vCPUs (Intel Xeon), summing to 64 s.", "r²SCAN single point with band energies, 3 runs (6 atoms, 256 k-points): from 10 s to 15 s (both of those: bands at 43 k-points) on 4 vCPUs (Intel Xeon), summing to 39 s.", "Together these used 6.9 vCPU-minutes."]}}